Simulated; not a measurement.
{"material": "NiSb on 4H-SiC(000-1)", "family": "contacts to silicon carbide", "design": {"semiconductor": "4H-SiC", "face": "(000-1)", "contact": "NiSb"}, "name": "NiSb on 4H-SiC(000-1)", "semiconductor": "4H-SiC", "semiconductor_face": "(000-1)", "contact": "NiSb", "contact_structure": "NiAs type", "contact_space_group": "P6_3/mmc", "spin": "none, so any magnetic order is left out", "terminating_element": null, "segregated_element": null, "method": "Periodic cells of alternating semiconductor and contact, each with two interfaces and its own orientation of the contact, which takes the strain. The learned potential PET-MAD chose each cell's endings and arrangement. Our DFT code then relaxed all but the semiconductor's middle in r²SCAN (PAW, 480 eV). A barrier joins r²SCAN's Fermi level to the bulk's HSE06 band edges through the electrostatic potential in that middle, with spin–orbit coupling in the valence edge. It is the named face's, and the interface energy is the mean of that face's and the opposite one's. The interface energy is against the bulk semiconductor and the strained contact, whose strain energy is the learned potential's, at the chemical potentials given, which are in the middle of any range that is left free, and against the pure element for any added atoms. That with no reservoir has each cell at the potentials that favour it least, of those that the two crystals allow. A relaxation has settled once its forces are under 0.12 eV/Å and the next step promises under 0.03 eV, or once they are under 0.35 eV/Å and two steps have gained under 0.03 eV.", "check_against_measurements": {"summary": "This method failed its comparison with measurements on such contacts. Against 8 published barriers of cleanly laid or reacted contacts on bare 6H-SiC, it was 0.39 eV off (root mean square), and 0.18 eV too high on average. Seven more, on oxygen-covered 3C-SiC, were 0.71 eV too low. Over all 15, the difference between two contacts was 0.51 eV off, which is worse than the 0.41 eV of predicting none, and had the right sign in only 12 of 23 pairs that differ by 0.2 eV or more. Most compounds, and interface energies, are unchecked. The calculated gaps are 0.11 to 0.14 eV under the measured ones in Hara's thesis (Kyoto University). So these values are this method's, and aren't known to be a real contact's.", "properties": {}}, "notes": ["on this polar face the barrier is rough, as the potential's slope in the semiconductor's middle is followed in a straight line to the face", "every interface is clean and at 0 K; the search lets the outer 3 to 4 Å of each crystal mix, which for a reactive metal can take up most or all of the contact, as that may be only 11 Å thick", "the search is short and can miss the lowest arrangement, and the barriers have no image lowering or band bending", "the k-mesh is shifted to leave out the zone's centre, so states at a band's very edge aren't sampled; a negative barrier means that the Fermi level lies in the band, and its size is rough", "VASP supplied the band edges' small steps from the k-mesh to the true extrema, and the spin–orbit shift", "the search could add or remove outer atoms, so the element that meets the contact needn't be the one that usually ends this face"], "electron_barrier_eV": 1.68, "hole_barrier_eV": 1.45, "hse06_band_gap_eV": 3.14, "interface_energy_J_per_m2": 1.5, "interface_energy_with_no_reservoir_J_per_m2": 2.03, "values_are": "means over the cells", "cells_without_a_result": 0, "barrier_standard_error_eV": 0.25, "barrier_standard_error_is": "from these cells' scatter", "chemical_potentials_against_the_elements_eV": {"Si": -0.36, "C": -0.36, "Ni": -0.25, "Sb": -0.25}, "cells": [{"contact_face": "(0001)", "contact_strains_percent": [3.5, 3.5], "area_angstrom2": 57.4, "formula": "C56Ni28Sb24Si62", "electron_barrier_eV": 1.93, "hole_barrier_eV": 1.2, "interface_energy_J_per_m2": 1.47, "rough_electron_barrier_at_the_opposite_face_eV": 1.2, "k_mesh": [4, 4, 1], "largest_force_eV_per_angstrom": 0.067, "relaxation_settled": true, "thickest_mixed_layer_angstrom": 0.0, "contact_atoms": 52, "contact_atoms_over_3.6_angstrom_from_the_semiconductors": 35, "structure_from_the_learned_potential": {"lattice_angstrom": [[6.152, 5.327, 0.0], [-7.689, 2.664, 0.0], [3.391, -0.353, 37.757]], "species": ["Ni", "Ni", "Ni", "Sb", "Ni", "Ni", "Sb", "Sb", "Sb", "Ni", "Ni", "Si", "Si", "Si", "Si", "Si", "Si", "Si", "C", "C", "C", "C", "C", "C", "C", "Si", "Si", "Si", "Si", "Si", "Si", "Si", "C", "C", "C", "C", "C", "C", "C", "Si", "Si", "Si", "Si", "Si", "Si", "Si", "C", "C", "C", "C", "C", "C", "C", "Si", "Si", "Si", "Si", "Si", "Si", "Si", "C", "C", "C", "C", "C", "C", "C", "Si", "Si", "Si", "Si", "Si", "Si", "Si", "C", "C", "C", "C", "C", "C", "C", "Si", "Si", "Si", "Si", "Si", "Si", "Si", "C", "C", "C", "C", "C", "C", "C", "Si", "Si", "Si", "Si", "Si", "Si", "Si", "C", "C", "C", "C", "C", "C", "C", "Si", "Si", "Si", "Si", "Si", "Si", "Si", "C", "C", "C", "C", "C", "C", "C", "Si", "Si", "Si", "Si", "Si", "Ni", "Si", "Ni", "Ni", "Ni", "Ni", "Sb", "Sb", "Sb", "Sb", "Ni", "Ni", "Ni", "Ni", "Sb", "Sb", "Sb", "Sb", "Ni", "Ni", "Ni", "Ni", "Sb", "Sb", "Sb", "Sb", "Ni", "Ni", "Ni", "Ni", "Sb", "Sb", "Sb", "Sb", "Ni", "Ni", "Ni", "Ni", "Sb", "Sb", "Sb", "Sb"], "cartesian_positions_angstrom": [[4.119, 4.025, -14.306], [0.877, 1.244, -14.283], [-2.767, 2.67, -14.291], [-1.396, 7.155, -12.985], [1.726, 3.335, -12.993], [-4.878, 2.304, -12.869], [2.764, 5.651, -12.865], [-0.746, 2.928, -12.839], [-3.89, 4.61, -12.834], [0.203, 5.284, -12.715], [1.229, 1.193, -11.883], [-4.628, 2.614, -10.502], [0.01, 5.322, -10.465], [1.539, 2.774, -10.399], [-3.091, 5.274, -10.384], [-1.564, 7.98, -10.358], [-1.487, 2.668, -10.336], [3.091, 5.36, -10.33], [-1.55, 6.187, -9.802], [-6.138, 3.562, -9.807], [-3.081, 3.503, -9.79], [3.103, 3.571, -9.767], [1.527, 6.208, -9.755], [-1.527, 0.897, -9.741], [0.01, 3.591, -9.715], [-1.541, 6.207, -7.881], [-3.08, 3.536, -7.879], [1.532, 6.22, -7.869], [-6.154, 3.564, -7.899], [3.082, 3.557, -7.86], [0.007, 3.568, -7.844], [-1.532, 0.892, -7.845], [-4.614, 4.437, -7.27], [-0.008, 7.112, -7.274], [-1.548, 4.438, -7.254], [0.007, 1.783, -7.253], [4.62, 4.439, -7.252], [1.546, 4.448, -7.24], [-3.077, 1.772, -7.247], [0.005, 1.777, -5.35], [1.541, 4.444, -5.345], [-4.613, 4.439, -5.358], [4.617, 4.439, -5.349], [-3.077, 1.777, -5.348], [-1.541, 4.442, -5.352], [-0.002, 7.108, -5.36], [-6.149, 3.553, -4.726], [3.078, 3.551, -4.725], [-3.077, 3.553, -4.725], [-1.535, 6.216, -4.725], [-1.536, 0.889, -4.725], [-0.0, 3.553, -4.726], [1.536, 6.219, -4.725], [-6.152, 3.552, -2.832], [3.076, 3.552, -2.832], [-3.076, 3.552, -2.832], [-1.538, 6.215, -2.832], [-1.538, 0.888, -2.832], [0.0, 3.552, -2.832], [1.538, 6.215, -2.832], [-4.614, 2.664, -2.209], [-3.076, 5.327, -2.209], [-1.538, 2.664, -2.209], [0.0, 5.327, -2.209], [0.0, 0.0, -2.209], [1.538, 2.664, -2.209], [3.076, 5.327, -2.209], [-4.614, 2.664, -0.315], [-3.076, 5.327, -0.315], [-1.538, 2.664, -0.315], [0.0, 5.327, -0.315], [0.0, 0.0, -0.315], [1.538, 2.664, -0.315], [3.076, 5.327, -0.315], [-6.152, 3.552, 0.315], [3.076, 3.552, 0.315], [-3.076, 3.552, 0.315], [-1.538, 6.215, 0.315], [-1.538, 0.888, 0.315], [0.0, 3.552, 0.315], [1.538, 6.215, 0.315], [-6.152, 3.552, 2.203], [3.076, 3.552, 2.203], [-3.076, 3.552, 2.203], [-1.538, 6.215, 2.203], [-1.538, 0.888, 2.203], [0.0, 3.552, 2.203], [1.538, 6.215, 2.203], [0.0, 1.776, 2.826], [1.538, 4.44, 2.826], [-4.614, 4.44, 2.826], [4.614, 4.44, 2.826], [-3.076, 1.776, 2.826], [-1.538, 4.44, 2.826], [0.0, 7.103, 2.826], [0.005, 1.775, 4.719], [1.535, 4.44, 4.705], [-4.61, 4.43, 4.719], [4.627, 4.448, 4.728], [-3.077, 1.781, 4.733], [-1.548, 4.444, 4.738], [-0.008, 7.093, 4.724], [-6.146, 3.536, 5.351], [3.085, 3.551, 5.304], [-3.084, 3.552, 5.401], [-1.542, 6.215, 5.402], [-1.53, 0.904, 5.371], [-0.006, 3.55, 5.323], [1.532, 6.213, 5.331], [3.087, 3.559, 7.165], [0.002, 3.565, 7.202], [1.509, 6.187, 7.216], [-6.131, 3.532, 7.242], [-1.537, 0.921, 7.275], [-3.098, 3.549, 7.325], [-1.522, 6.194, 7.344], [1.551, 2.656, 7.733], [3.077, 5.326, 7.772], [0.017, 5.286, 7.888], [0.007, 0.027, 7.887], [-1.524, 2.702, 7.923], [-3.112, 5.352, 7.926], [-4.636, 2.611, 7.93], [1.663, 2.92, 9.561], [2.8, 5.282, 9.624], [0.051, 0.162, 9.742], [-1.283, 3.228, 9.761], [-3.592, 5.45, 9.79], [0.477, 4.895, 9.816], [-4.609, 2.098, 9.814], [4.495, 4.829, 10.96], [0.272, 2.034, 11.002], [-3.19, 3.56, 11.019], [-0.369, 6.819, 11.075], [1.135, 4.562, 12.296], [-1.869, 1.743, 12.337], [-5.528, 3.365, 12.35], [-2.394, 5.698, 12.416], [3.532, 4.847, 13.432], [0.472, 2.355, 13.527], [-0.182, 6.362, 13.581], [-3.267, 3.586, 13.589], [2.832, 2.739, 14.805], [-0.976, 4.074, 14.841], [5.903, 5.415, 14.788], [2.08, 6.712, 14.799], [0.546, 2.282, 16.035], [-3.318, 3.627, 16.054], [3.621, 4.964, 15.998], [-0.233, 6.287, 16.054], [-5.62, 3.174, 17.279], [-1.771, 1.844, 17.274], [-2.55, 5.858, 17.274], [1.32, 4.512, 17.281], [0.539, 2.291, 18.508], [-3.312, 3.627, 18.523], [3.615, 4.962, 18.521], [-0.234, 6.287, 18.513], [2.858, 2.759, 19.761], [-1.001, 4.064, 19.77], [5.899, 5.404, 19.758], [2.085, 6.72, 19.766], [0.521, 2.309, 20.97], [-3.28, 3.619, 20.998], [3.634, 4.968, 21.103], [-0.258, 6.27, 20.965], [-5.626, 3.185, 22.175], [-1.751, 1.851, 22.266], [-2.548, 5.828, 22.218], [1.303, 4.517, 22.171]]}, "structure_relaxed_in_r2scan": {"lattice_angstrom": [[6.152, 5.327, 0.0], [-7.689, 2.664, 0.0], [3.411, -0.323, 37.793]], "species": ["Ni", "Ni", "Ni", "Sb", "Ni", "Ni", "Sb", "Sb", "Sb", "Ni", "Ni", "Si", "Si", "Si", "Si", "Si", "Si", "Si", "C", "C", "C", "C", "C", "C", "C", "Si", "Si", "Si", "Si", "Si", "Si", "Si", "C", "C", "C", "C", "C", "C", "C", "Si", "Si", "Si", "Si", "Si", "Si", "Si", "C", "C", "C", "C", "C", "C", "C", "Si", "Si", "Si", "Si", "Si", "Si", "Si", "C", "C", "C", "C", "C", "C", "C", "Si", "Si", "Si", "Si", "Si", "Si", "Si", "C", "C", "C", "C", "C", "C", "C", "Si", "Si", "Si", "Si", "Si", "Si", "Si", "C", "C", "C", "C", "C", "C", "C", "Si", "Si", "Si", "Si", "Si", "Si", "Si", "C", "C", "C", "C", "C", "C", "C", "Si", "Si", "Si", "Si", "Si", "Si", "Si", "C", "C", "C", "C", "C", "C", "C", "Si", "Si", "Si", "Si", "Si", "Ni", "Si", "Ni", "Ni", "Ni", "Ni", "Sb", "Sb", "Sb", "Sb", "Ni", "Ni", "Ni", "Ni", "Sb", "Sb", "Sb", "Sb", "Ni", "Ni", "Ni", "Ni", "Sb", "Sb", "Sb", "Sb", "Ni", "Ni", "Ni", "Ni", "Sb", "Sb", "Sb", "Sb", "Ni", "Ni", "Ni", "Ni", "Sb", "Sb", "Sb", "Sb"], "cartesian_positions_angstrom": [[4.123, 4.012, -14.325], [0.877, 1.231, -14.317], [-2.752, 2.639, -14.291], [-1.363, 7.133, -13.022], [1.734, 3.312, -13.015], [-4.874, 2.298, -12.876], [2.774, 5.634, -12.882], [-0.738, 2.914, -12.829], [-3.895, 4.591, -12.861], [0.22, 5.268, -12.67], [1.209, 1.16, -11.852], [-4.623, 2.616, -10.508], [0.01, 5.323, -10.45], [1.533, 2.775, -10.404], [-3.092, 5.276, -10.396], [-1.574, 7.986, -10.35], [-1.487, 2.676, -10.347], [3.089, 5.365, -10.346], [-1.549, 6.197, -9.798], [-6.138, 3.563, -9.803], [-3.081, 3.512, -9.785], [3.1, 3.574, -9.774], [1.532, 6.21, -9.753], [-1.532, 0.904, -9.733], [0.01, 3.588, -9.703], [-1.542, 6.207, -7.883], [-3.08, 3.538, -7.886], [1.533, 6.221, -7.873], [-6.157, 3.565, -7.902], [3.08, 3.56, -7.87], [0.007, 3.567, -7.845], [-1.535, 0.895, -7.846], [-4.615, 4.441, -7.268], [-0.008, 7.113, -7.268], [-1.547, 4.439, -7.248], [0.005, 1.783, -7.244], [4.618, 4.441, -7.248], [1.546, 4.449, -7.236], [-3.079, 1.776, -7.24], [0.004, 1.778, -5.35], [1.541, 4.444, -5.347], [-4.615, 4.44, -5.36], [4.616, 4.439, -5.351], [-3.078, 1.778, -5.349], [-1.542, 4.442, -5.352], [-0.003, 7.108, -5.361], [-6.15, 3.553, -4.725], [3.077, 3.551, -4.724], [-3.078, 3.554, -4.724], [-1.536, 6.217, -4.725], [-1.538, 0.889, -4.724], [-0.001, 3.554, -4.724], [1.535, 6.22, -4.724], [-6.152, 3.552, -2.832], [3.076, 3.552, -2.832], [-3.076, 3.552, -2.832], [-1.538, 6.215, -2.832], [-1.538, 0.888, -2.832], [0.0, 3.552, -2.832], [1.538, 6.215, -2.832], [-4.614, 2.664, -2.209], [-3.076, 5.327, -2.209], [-1.538, 2.664, -2.209], [0.0, 5.327, -2.209], [0.0, 0.0, -2.209], [1.538, 2.664, -2.209], [3.076, 5.327, -2.209], [-4.614, 2.664, -0.315], [-3.076, 5.327, -0.315], [-1.538, 2.664, -0.315], [0.0, 5.327, -0.315], [0.0, 0.0, -0.315], [1.538, 2.664, -0.315], [3.076, 5.327, -0.315], [-6.152, 3.552, 0.315], [3.076, 3.552, 0.315], [-3.076, 3.552, 0.315], [-1.538, 6.215, 0.315], [-1.538, 0.888, 0.315], [0.0, 3.552, 0.315], [1.538, 6.215, 0.315], [-6.152, 3.552, 2.203], [3.076, 3.552, 2.203], [-3.076, 3.552, 2.203], [-1.538, 6.215, 2.203], [-1.538, 0.888, 2.203], [0.0, 3.552, 2.203], [1.538, 6.215, 2.203], [0.0, 1.776, 2.826], [1.538, 4.44, 2.826], [-4.614, 4.44, 2.826], [4.614, 4.44, 2.826], [-3.076, 1.776, 2.826], [-1.538, 4.44, 2.826], [0.0, 7.103, 2.826], [0.003, 1.772, 4.722], [1.533, 4.439, 4.708], [-4.612, 4.429, 4.721], [4.626, 4.447, 4.729], [-3.074, 1.781, 4.735], [-1.548, 4.443, 4.738], [-0.009, 7.094, 4.724], [-6.146, 3.536, 5.349], [3.084, 3.55, 5.299], [-3.084, 3.551, 5.397], [-1.542, 6.214, 5.397], [-1.531, 0.902, 5.37], [-0.008, 3.548, 5.319], [1.532, 6.215, 5.327], [3.082, 3.558, 7.155], [0.002, 3.561, 7.198], [1.513, 6.188, 7.21], [-6.133, 3.531, 7.244], [-1.538, 0.914, 7.277], [-3.095, 3.55, 7.325], [-1.527, 6.194, 7.338], [1.548, 2.657, 7.729], [3.072, 5.322, 7.767], [0.02, 5.283, 7.864], [0.006, 0.023, 7.887], [-1.523, 2.698, 7.924], [-3.119, 5.352, 7.919], [-4.631, 2.611, 7.928], [1.668, 2.933, 9.558], [2.797, 5.269, 9.617], [0.042, 0.145, 9.74], [-1.278, 3.216, 9.755], [-3.583, 5.45, 9.78], [0.469, 4.901, 9.809], [-4.604, 2.109, 9.807], [4.484, 4.818, 10.957], [0.277, 2.021, 11.001], [-3.182, 3.572, 11.039], [-0.347, 6.813, 11.081], [1.151, 4.564, 12.291], [-1.852, 1.76, 12.318], [-5.524, 3.359, 12.338], [-2.403, 5.712, 12.42], [3.507, 4.863, 13.397], [0.478, 2.382, 13.522], [-0.179, 6.339, 13.581], [-3.258, 3.601, 13.607], [2.844, 2.757, 14.783], [-0.968, 4.077, 14.842], [5.919, 5.428, 14.776], [2.075, 6.716, 14.778], [0.583, 2.289, 16.041], [-3.322, 3.638, 16.059], [3.625, 4.975, 15.986], [-0.226, 6.287, 16.054], [-5.631, 3.168, 17.284], [-1.761, 1.836, 17.277], [-2.552, 5.867, 17.282], [1.33, 4.511, 17.278], [0.527, 2.276, 18.526], [-3.311, 3.63, 18.508], [3.612, 4.962, 18.53], [-0.238, 6.284, 18.515], [2.852, 2.748, 19.761], [-1.004, 4.068, 19.758], [5.881, 5.404, 19.768], [2.086, 6.728, 19.772], [0.506, 2.316, 20.991], [-3.259, 3.64, 20.993], [3.626, 4.974, 21.121], [-0.272, 6.273, 20.969], [-5.602, 3.198, 22.21], [-1.742, 1.859, 22.295], [-2.541, 5.839, 22.238], [1.292, 4.526, 22.193]]}}, {"contact_face": "(10-10)", "contact_strains_percent": [4.3, 4.1], "area_angstrom2": 65.5, "formula": "C64Ni33Sb24Si72", "electron_barrier_eV": 1.43, "hole_barrier_eV": 1.7, "interface_energy_J_per_m2": 1.52, "rough_electron_barrier_at_the_opposite_face_eV": 1.07, "k_mesh": [6, 2, 1], "largest_force_eV_per_angstrom": 0.058, "relaxation_settled": true, "thickest_mixed_layer_angstrom": 0.0, "contact_atoms": 57, "contact_atoms_over_3.6_angstrom_from_the_semiconductors": 36, "structure_from_the_learned_potential": {"lattice_angstrom": [[4.614, 2.664, 0.0], [-6.152, 10.655, 0.0], [4.257, -2.418, 36.681]], "species": ["Ni", "Ni", "Ni", "Ni", "Ni", "Ni", "Sb", "Sb", "Sb", "Sb", "Sb", "Sb", "Ni", "Ni", "Ni", "Ni", "Ni", "Ni", "Ni", "Ni", "Si", "Si", "Si", "Si", "Si", "Si", "Si", "Si", "C", "C", "C", "C", "C", "C", "C", "C", "Si", "Si", "Si", "Si", "Si", "Si", "Si", "Si", "C", "C", "C", "C", "C", "C", "C", "C", "Si", "Si", "Si", "Si", "Si", "Si", "Si", "Si", "C", "C", "C", "C", "C", "C", "C", "C", "Si", "Si", "Si", "Si", "Si", "Si", "Si", "Si", "C", "C", "C", "C", "C", "C", "C", "C", "Si", "Si", "Si", "Si", "Si", "Si", "Si", "Si", "C", "C", "C", "C", "C", "C", "C", "C", "Si", "Si", "Si", "Si", "Si", "Si", "Si", "Si", "C", "C", "C", "C", "C", "C", "C", "C", "Si", "Si", "Si", "Si", "Si", "Si", "Si", "Si", "C", "C", "C", "C", "C", "C", "C", "C", "Si", "Si", "Si", "Si", "Si", "Si", "Si", "Si", "C", "C", "C", "C", "C", "C", "C", "C", "Si", "Si", "Si", "Si", "Si", "Si", "Si", "Si", "Ni", "Ni", "Ni", "Ni", "Ni", "Ni", "Ni", "Sb", "Sb", "Sb", "Sb", "Sb", "Sb", "Ni", "Ni", "Ni", "Ni", "Ni", "Ni", "Sb", "Sb", "Sb", "Sb", "Sb", "Sb", "Ni", "Ni", "Ni", "Ni", "Ni", "Ni", "Sb", "Sb", "Sb", "Sb", "Sb", "Sb"], "cartesian_positions_angstrom": [[-0.751, 9.843, -15.428], [1.382, 6.332, -15.407], [-0.927, 5.072, -15.408], [-3.079, 8.536, -15.394], [1.071, 1.447, -15.387], [3.333, 2.863, -15.369], [-5.35, 9.599, -14.478], [-0.978, 2.717, -14.367], [-3.121, 6.076, -14.376], [-1.936, 9.196, -13.171], [2.229, 2.085, -13.107], [0.21, 5.742, -13.107], [-4.226, 7.88, -12.816], [-0.07, 0.769, -12.778], [2.339, 4.522, -12.453], [-4.022, 10.332, -12.434], [0.158, 8.16, -12.233], [-2.018, 6.638, -12.101], [-1.753, 11.625, -12.044], [0.07, 3.336, -11.944], [-4.557, 8.019, -10.522], [0.036, 0.066, -10.492], [3.048, 5.293, -10.408], [1.507, 7.978, -10.411], [0.004, 5.3, -10.367], [-3.083, 10.666, -10.362], [-1.518, 8.005, -10.34], [1.559, 2.684, -10.302], [-1.5, 11.57, -9.821], [-1.54, 6.191, -9.8], [0.004, 8.912, -9.769], [1.531, 6.209, -9.775], [-3.053, 8.89, -9.756], [-0.02, 3.543, -9.74], [3.098, 3.548, -9.736], [1.55, 0.915, -9.738], [-1.528, 11.554, -7.911], [-0.002, 8.893, -7.871], [-3.072, 8.886, -7.87], [1.532, 6.213, -7.871], [-1.546, 6.216, -7.87], [3.086, 3.548, -7.851], [-4.611, 11.548, -7.852], [-0.005, 3.546, -7.842], [-0.007, 7.107, -7.266], [-1.537, 9.782, -7.264], [-3.075, 7.106, -7.258], [-1.545, 4.441, -7.258], [-4.614, 9.768, -7.259], [1.535, 4.439, -7.251], [-3.065, 12.428, -7.253], [0.001, 1.778, -7.235], [-3.07, 12.429, -5.353], [0.002, 1.776, -5.341], [-1.537, 9.774, -5.36], [-4.615, 9.766, -5.356], [-0.002, 7.106, -5.357], [-3.075, 7.106, -5.354], [1.538, 4.441, -5.349], [-1.541, 4.443, -5.35], [-1.536, 11.544, -4.722], [1.541, 0.888, -4.724], [-0.0, 8.881, -4.729], [-3.074, 8.881, -4.728], [1.536, 6.218, -4.726], [-1.538, 6.217, -4.726], [3.075, 3.552, -4.723], [-0.002, 3.555, -4.723], [-1.538, 11.543, -2.832], [1.538, 0.888, -2.832], [0.0, 8.879, -2.832], [-3.076, 8.879, -2.832], [1.538, 6.215, -2.832], [-1.538, 6.215, -2.832], [3.076, 3.552, -2.832], [0.0, 3.552, -2.832], [0.0, 10.655, -2.209], [-3.076, 10.655, -2.209], [-3.076, 5.327, -2.209], [-1.538, 7.991, -2.209], [-1.538, 2.664, -2.209], [0.0, 5.327, -2.209], [0.0, 0.0, -2.209], [1.538, 2.664, -2.209], [0.0, 10.655, -0.315], [-3.076, 10.655, -0.315], [-3.076, 5.327, -0.315], [-1.538, 7.991, -0.315], [-1.538, 2.664, -0.315], [0.0, 5.327, -0.315], [0.0, 0.0, -0.315], [1.538, 2.664, -0.315], [-1.538, 11.543, 0.315], [1.538, 0.888, 0.315], [0.0, 8.879, 0.315], [-3.076, 8.879, 0.315], [1.538, 6.215, 0.315], [-1.538, 6.215, 0.315], [3.076, 3.552, 0.315], [0.0, 3.552, 0.315], [-1.538, 11.543, 2.203], [1.538, 0.888, 2.203], [0.0, 8.879, 2.203], [-3.076, 8.879, 2.203], [1.538, 6.215, 2.203], [-1.538, 6.215, 2.203], [3.076, 3.552, 2.203], [0.0, 3.552, 2.203], [-3.076, 12.431, 2.826], [0.0, 1.776, 2.826], [-1.538, 9.767, 2.826], [-4.614, 9.767, 2.826], [0.0, 7.103, 2.826], [-3.076, 7.103, 2.826], [1.538, 4.44, 2.826], [-1.538, 4.44, 2.826], [-3.078, 12.425, 4.728], [0.001, 1.775, 4.722], [-1.538, 9.77, 4.728], [-4.619, 9.764, 4.713], [-0.002, 7.114, 4.722], [-3.075, 7.098, 4.719], [1.538, 4.438, 4.714], [-1.529, 4.438, 4.713], [-1.533, 11.546, 5.371], [1.53, 0.876, 5.361], [0.001, 8.892, 5.382], [-3.085, 8.872, 5.333], [1.54, 6.22, 5.325], [-1.532, 6.207, 5.351], [3.074, 3.551, 5.351], [0.005, 3.552, 5.365], [1.543, 6.224, 7.195], [-3.093, 8.864, 7.208], [3.069, 3.548, 7.235], [-1.523, 6.2, 7.241], [-4.627, 11.511, 7.256], [0.007, 3.548, 7.262], [-1.533, 11.552, 7.274], [-0.001, 8.9, 7.292], [-1.554, 7.969, 7.808], [-3.063, 10.638, 7.817], [1.537, 2.633, 7.847], [3.066, 5.334, 7.842], [-3.067, 5.322, 7.854], [0.033, 5.335, 7.87], [4.58, 2.67, 7.917], [-4.615, 8.02, 7.973], [-1.793, 8.15, 9.647], [-2.869, 10.303, 9.646], [1.739, 2.436, 9.703], [2.924, 5.468, 9.721], [1.564, 7.775, 9.736], [0.35, 5.541, 9.748], [4.25, 2.714, 9.834], [-4.475, 8.255, 9.959], [-1.204, 4.607, 10.966], [-0.047, 2.047, 11.031], [-4.595, 10.545, 11.025], [-2.916, 6.858, 11.088], [-0.238, 7.477, 11.082], [1.733, 4.155, 11.144], [-1.784, 11.408, 11.226], [-1.922, 9.033, 12.484], [2.153, 1.885, 12.548], [0.261, 5.566, 12.71], [-1.244, 2.31, 13.459], [-3.404, 5.9, 13.471], [-5.31, 9.51, 13.52], [-1.118, 4.751, 14.642], [-3.192, 8.418, 14.638], [0.977, 1.219, 14.724], [-0.817, 9.647, 14.718], [3.272, 2.617, 14.726], [1.239, 6.184, 14.849], [-1.051, 7.214, 15.727], [-2.949, 10.83, 15.727], [1.073, 3.679, 15.738], [-4.282, 7.705, 16.908], [-0.189, 0.603, 16.937], [-2.206, 4.17, 16.967], [-4.142, 10.152, 17.934], [-0.05, 3.034, 17.993], [-2.132, 6.591, 18.018], [-1.835, 11.485, 18.007], [2.248, 4.372, 17.982], [0.166, 7.921, 17.937], [-1.994, 9.044, 19.039], [2.133, 1.929, 19.033], [0.081, 5.488, 19.025], [-5.266, 9.505, 20.203], [-1.21, 2.37, 20.216], [-3.321, 5.901, 20.207]]}, "structure_relaxed_in_r2scan": {"lattice_angstrom": [[4.614, 2.664, 0.0], [-6.152, 10.655, 0.0], [4.213, -2.429, 36.7]], "species": ["Ni", "Ni", "Ni", "Ni", "Ni", "Ni", "Sb", "Sb", "Sb", "Sb", "Sb", "Sb", "Ni", "Ni", "Ni", "Ni", "Ni", "Ni", "Ni", "Ni", "Si", "Si", "Si", "Si", "Si", "Si", "Si", "Si", "C", "C", "C", "C", "C", "C", "C", "C", "Si", "Si", "Si", "Si", "Si", "Si", "Si", "Si", "C", "C", "C", "C", "C", "C", "C", "C", "Si", "Si", "Si", "Si", "Si", "Si", "Si", "Si", "C", "C", "C", "C", "C", "C", "C", "C", "Si", "Si", "Si", "Si", "Si", "Si", "Si", "Si", "C", "C", "C", "C", "C", "C", "C", "C", "Si", "Si", "Si", "Si", "Si", "Si", "Si", "Si", "C", "C", "C", "C", "C", "C", "C", "C", "Si", "Si", "Si", "Si", "Si", "Si", "Si", "Si", "C", "C", "C", "C", "C", "C", "C", "C", "Si", "Si", "Si", "Si", "Si", "Si", "Si", "Si", "C", "C", "C", "C", "C", "C", "C", "C", "Si", "Si", "Si", "Si", "Si", "Si", "Si", "Si", "C", "C", "C", "C", "C", "C", "C", "C", "Si", "Si", "Si", "Si", "Si", "Si", "Si", "Si", "Ni", "Ni", "Ni", "Ni", "Ni", "Ni", "Ni", "Sb", "Sb", "Sb", "Sb", "Sb", "Sb", "Ni", "Ni", "Ni", "Ni", "Ni", "Ni", "Sb", "Sb", "Sb", "Sb", "Sb", "Sb", "Ni", "Ni", "Ni", "Ni", "Ni", "Ni", "Sb", "Sb", "Sb", "Sb", "Sb", "Sb"], "cartesian_positions_angstrom": [[-0.662, 9.814, -15.409], [1.432, 6.324, -15.396], [-0.891, 5.069, -15.426], [-3.037, 8.572, -15.354], [1.147, 1.399, -15.327], [3.351, 2.915, -15.313], [-5.346, 9.563, -14.442], [-0.888, 2.734, -14.361], [-3.029, 6.103, -14.411], [-1.868, 9.174, -13.149], [2.264, 2.09, -13.054], [0.271, 5.722, -13.138], [-4.172, 7.848, -12.813], [-0.034, 0.743, -12.767], [2.396, 4.541, -12.501], [-3.941, 10.33, -12.477], [0.269, 8.12, -12.342], [-1.916, 6.646, -12.087], [-1.7, 11.589, -11.996], [0.092, 3.403, -11.901], [-4.555, 8.004, -10.517], [0.019, 0.082, -10.49], [3.015, 5.283, -10.437], [1.483, 7.981, -10.434], [-0.016, 5.311, -10.372], [-3.107, 10.655, -10.364], [-1.524, 8.015, -10.334], [1.567, 2.67, -10.305], [-1.515, 11.57, -9.83], [-1.557, 6.195, -9.789], [-0.005, 8.915, -9.747], [1.514, 6.213, -9.777], [-3.062, 8.888, -9.746], [-0.032, 3.535, -9.768], [3.088, 3.549, -9.723], [1.537, 0.908, -9.723], [-1.537, 11.553, -7.918], [-0.012, 8.894, -7.866], [-3.081, 8.885, -7.866], [1.522, 6.213, -7.88], [-1.558, 6.214, -7.872], [3.078, 3.548, -7.852], [-4.619, 11.546, -7.849], [-0.014, 3.543, -7.867], [-0.016, 7.106, -7.26], [-1.546, 9.783, -7.254], [-3.083, 7.106, -7.246], [-1.551, 4.438, -7.259], [-4.623, 9.767, -7.252], [1.525, 4.437, -7.253], [-3.072, 12.427, -7.247], [-0.006, 1.78, -7.232], [-3.073, 12.428, -5.352], [-0.004, 1.778, -5.343], [-1.543, 9.775, -5.356], [-4.621, 9.765, -5.354], [-0.008, 7.104, -5.358], [-3.08, 7.104, -5.35], [1.53, 4.439, -5.353], [-1.545, 4.439, -5.353], [-1.54, 11.544, -4.718], [1.536, 0.888, -4.723], [-0.005, 8.88, -4.726], [-3.079, 8.88, -4.726], [1.531, 6.216, -4.727], [-1.542, 6.215, -4.724], [3.07, 3.552, -4.723], [-0.006, 3.554, -4.721], [-1.538, 11.543, -2.832], [1.538, 0.888, -2.832], [0.0, 8.879, -2.832], [-3.076, 8.879, -2.832], [1.538, 6.215, -2.832], [-1.538, 6.215, -2.832], [3.076, 3.552, -2.832], [0.0, 3.552, -2.832], [0.0, 10.655, -2.209], [-3.076, 10.655, -2.209], [-3.076, 5.327, -2.209], [-1.538, 7.991, -2.209], [-1.538, 2.664, -2.209], [0.0, 5.327, -2.209], [0.0, 0.0, -2.209], [1.538, 2.664, -2.209], [0.0, 10.655, -0.315], [-3.076, 10.655, -0.315], [-3.076, 5.327, -0.315], [-1.538, 7.991, -0.315], [-1.538, 2.664, -0.315], [0.0, 5.327, -0.315], [0.0, 0.0, -0.315], [1.538, 2.664, -0.315], [-1.538, 11.543, 0.315], [1.538, 0.888, 0.315], [0.0, 8.879, 0.315], [-3.076, 8.879, 0.315], [1.538, 6.215, 0.315], [-1.538, 6.215, 0.315], [3.076, 3.552, 0.315], [0.0, 3.552, 0.315], [-1.538, 11.543, 2.203], [1.538, 0.888, 2.203], [0.0, 8.879, 2.203], [-3.076, 8.879, 2.203], [1.538, 6.215, 2.203], [-1.538, 6.215, 2.203], [3.076, 3.552, 2.203], [0.0, 3.552, 2.203], [-3.076, 12.431, 2.826], [0.0, 1.776, 2.826], [-1.538, 9.767, 2.826], [-4.614, 9.767, 2.826], [0.0, 7.103, 2.826], [-3.076, 7.103, 2.826], [1.538, 4.44, 2.826], [-1.538, 4.44, 2.826], [-3.077, 12.427, 4.73], [0.0, 1.776, 4.724], [-1.536, 9.773, 4.729], [-4.62, 9.766, 4.714], [-0.004, 7.114, 4.723], [-3.075, 7.098, 4.72], [1.536, 4.44, 4.715], [-1.529, 4.441, 4.715], [-1.532, 11.549, 5.369], [1.53, 0.879, 5.357], [0.001, 8.893, 5.376], [-3.085, 8.874, 5.325], [1.539, 6.222, 5.318], [-1.531, 6.209, 5.352], [3.072, 3.554, 5.348], [0.004, 3.554, 5.361], [1.544, 6.228, 7.184], [-3.088, 8.871, 7.196], [3.071, 3.553, 7.233], [-1.523, 6.204, 7.247], [-4.629, 11.515, 7.254], [0.006, 3.55, 7.262], [-1.531, 11.557, 7.277], [0.002, 8.906, 7.288], [-1.552, 7.979, 7.807], [-3.064, 10.64, 7.809], [1.539, 2.636, 7.848], [3.063, 5.34, 7.832], [-3.07, 5.324, 7.849], [0.037, 5.338, 7.867], [4.579, 2.675, 7.92], [-4.606, 8.026, 7.962], [-1.796, 8.146, 9.644], [-2.9, 10.324, 9.642], [1.731, 2.435, 9.7], [2.913, 5.483, 9.702], [1.554, 7.773, 9.722], [0.372, 5.536, 9.738], [4.253, 2.724, 9.841], [-4.432, 8.262, 9.943], [-1.208, 4.622, 10.944], [-0.048, 2.071, 11.019], [-4.607, 10.52, 11.038], [-2.907, 6.85, 11.091], [-0.25, 7.459, 11.062], [1.756, 4.152, 11.134], [-1.771, 11.379, 11.219], [-1.927, 9.021, 12.5], [2.13, 1.882, 12.556], [0.265, 5.562, 12.684], [-1.199, 2.306, 13.486], [-3.378, 5.908, 13.499], [-5.307, 9.503, 13.535], [-1.112, 4.752, 14.649], [-3.194, 8.407, 14.673], [0.967, 1.225, 14.753], [-0.821, 9.64, 14.721], [3.261, 2.615, 14.729], [1.217, 6.187, 14.859], [-1.071, 7.211, 15.757], [-2.936, 10.844, 15.75], [1.09, 3.691, 15.757], [-4.289, 7.685, 16.934], [-0.206, 0.581, 16.956], [-2.187, 4.169, 16.971], [-4.142, 10.14, 17.941], [-0.045, 3.031, 17.998], [-2.13, 6.583, 18.074], [-1.832, 11.472, 18.055], [2.256, 4.372, 18.015], [0.178, 7.908, 17.94], [-1.986, 9.038, 19.083], [2.12, 1.907, 19.035], [0.102, 5.491, 19.047], [-5.253, 9.498, 20.224], [-1.188, 2.365, 20.236], [-3.321, 5.883, 20.25]]}}], "notes_on_the_results": {"notes": ["the search could add or remove atoms at the chemical potentials given, as if from a reservoir, and the interface energy includes what that gained; had the two crystals been their only source, with pure elements left over, the same cells would give 2.03 J/m², or less if those elements reacted in turn"]}, "run_times": ["structure search with the learned potential PET-MAD, 2 runs (170 to 193 atoms): 934 to 984 s each on 16 vCPUs (AMD EPYC).", "r²SCAN relaxation in our DFT code, 2 runs (170 to 193 atoms): 103 to 355 s each on 16 vCPUs (AMD EPYC).", "r²SCAN single point in our DFT code (170 atoms): 765 s on 16 vCPUs (AMD EPYC).", "r²SCAN single point in our DFT code (193 atoms): 171 s on 16 vCPUs (AMD EPYC)."]}